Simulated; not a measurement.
{"formula": "Na2H4Te2O7", "space_group": "P-1", "property": "large polarons", "method": {"name": "r²SCAN, by Fröhlich's model and Feynman's solution of it, from the band masses, the Born charges and the vibrations at Γ", "program": "dft", "known_error": "In our tests on six simple semiconductors and halides, the electrons' coupling lay within 20% of the value that follows from measurements in five (listed by Devreese, arXiv:cond-mat/0004497) and was half of it in CuCl (whose measured phonon we took from memory), and holes, edges of d or f bands and compounds of Pb, Bi or Po weren't tested."}, "notes": ["Spin–orbit coupling is left out. Where an edge is made of the levels of Te, other than s levels, it can change that carrier's mass severalfold, and the other values change with the mass.", "Masses are in electron masses, at the polar phonons' energy from each band edge, and α is the Fröhlich coupling. The model leaves out short-range forces, which can trap a carrier whatever its α.", "Here k is in the reciprocal vectors of the cell that is given.", "The remaining notes are on the crystal's structure and ground state.", "The gap in r²SCAN is typically 20 to 30% too narrow, by our tests."], "structure": {"cell": {"a": 5.6, "b": 6.142, "c": 11.624, "alpha": 93.19, "beta": 92.28, "gamma": 102.51}, "sites": [["Na", "2i", 0.1022, 0.2777, 0.0498], ["Na", "2i", 0.395, 0.7184, 0.4332], ["H", "2i", 0.0896, 0.3932, 0.8089], ["H", "2i", 0.226, 0.4679, 0.6392], ["H", "2i", 0.3025, 0.5856, 0.8629], ["H", "2i", 0.4483, 0.6578, 0.687], ["Te", "2i", 0.0455, 0.9884, 0.637], ["Te", "2i", 0.4552, 0.9343, 0.1375], ["O", "2i", 0.0338, 0.7405, 0.3232], ["O", "2i", 0.1497, 0.484, 0.8814], ["O", "2i", 0.2293, 0.0513, 0.5025], ["O", "2i", 0.2656, 0.9977, 0.9489], ["O", "2i", 0.3686, 0.5762, 0.6153], ["O", "2i", 0.3804, 0.1053, 0.7181], ["O", "2i", 0.4176, 0.2218, 0.1773]], "relaxed_in": "r²SCAN", "starting_structure": "a measured one from the Crystallography Open Database"}, "values": {"electron_frohlich_coupling": 5.94, "electron_polaron_binding_meV": null, "electron_polaron_mass_m_e": null, "hole_frohlich_coupling": 7.43, "hole_polaron_binding_meV": null, "hole_polaron_mass_m_e": null, "mean_longitudinal_polar_phonon_meV": 51}, "ground_state": {"method": "r²SCAN", "program": "dft", "energy_above_hull_meV_per_atom": 0, "magnetic_order": "none"}, "notes_on_the_results": {"notes": ["ε∞ is 2.95 and ε₀ is 9.97, and 1/ε∞ − 1/ε₀, as a mean over directions, is 0.224. The longitudinal polar modes that screen most lie between 20 and 105 meV. One mean stands for them only roughly.", "Electrons, at a point near k = (0.21, −0.45, 0.04): the conductivity mass is 2.4, and α uses ⟨√m⟩² = 2.3. Summed over the polar modes, α is 5.94, and with a mean phonon of 51 meV the length √(ħ/2mω) is 5.7 Å. The polaron is bound by 336 meV, and its mass is 16. The polaron's binding and mass count as no value, since so strongly coupled a carrier may well trap itself and hop, which a large polaron's model doesn't describe. At 0.26 Å⁻¹ from this edge the band is still within 0.03 eV of it, so these carriers' values are rough.", "Holes, at a point near k = (0.28, 0.44, −0.47): the conductivity mass is 4.1, and α uses ⟨√m⟩² = 3.6. Summed over the polar modes, α is 7.43, and with a mean phonon of 50 meV the length √(ħ/2mω) is 4.6 Å. The polaron is bound by 437 meV, and its mass is 120. With the band's anisotropy, the coupling adds to the polaron's mass, to first order, as α = 9.23 would in a round band. By direction and band, the masses run from about 1.5 to 7.9 or more, so one mass stands for them only roughly. The polaron's binding and mass count as no value, since so strongly coupled a carrier may well trap itself and hop, which a large polaron's model doesn't describe.", "Each band within 0.12 eV of an edge is calculated out to 0.4 Å⁻¹ from it, and interpolated smoothly between the calculated directions. The conductivity mass is from the carriers' mean squared speed in those bands, by Boltzmann's weights. Their kT is set to two fifths of the phonons' energy, so that a parabolic band's current would be carried at that energy.", "For the coupling and the range of masses, a band is taken as a parabola in each direction, which understates α and the polaron's mass where it flattens further out. Where it doesn't reach the phonons' energy, the parabola is fitted where it comes nearest to that, and is rough. In the coupling, a split-off band counts by its Boltzmann factor at 300 K, or is left out if it's over 0.04 eV away and flat in some direction. A polaron's mass is the conductivity mass times the factor that Feynman's whole solution gives for the ellipsoid that best fits its band."]}, "run_times": {"this_property": ["r²SCAN DFPT Γ-point phonons, permittivity and Born charges with their ground state (30 atoms, 24 k-points, further k-points of its own for the field's response): 2.0 min on 16 vCPUs (Intel Xeon).", "r²SCAN single point with band energies, 4 runs (30 atoms, 24 k-points): from 9 s (bands at 1 k-point) to 44 s (bands at 393 k-points) on 16 vCPUs (Intel Xeon), summing to 1.8 min.", "Together these used 62 vCPU-minutes."]}}